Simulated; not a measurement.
{"series": "A molecule breaks one of a surface atom's bonds (the proton's relay: none; the surface: Si(100)-(2×1), with one H on each dimer atom; the site: 1; the bond: to *Si (a back bond); the atom's end groups: H; the atom's bonds to the solid: 3; the O atoms in its back bonds: 1)", "what_changes": "the etchant", "about": "These values are gathered from the members' own records, and the series may have further members that aren't given here. A pair of members is compared in the methods that have both. The methods disagree on it if two put it in opposite orders, each by more than any stated margin, and it's otherwise too close to tell if one is within that margin. Signs are counted likewise. A percentage is null where the mean size is within the margin. Agreement between methods doesn't show that they're right.", "quantities": [{"quantity": "the reaction energy, in eV", "methods_and_checks": ["Plane-wave PAW DFT on slabs in VASP 6.6.1, with no zero-point terms. A learned potential proposed the structures, r²SCAN+rVV10 converged them, and any other method is a single point on those. Where 17 saddles from the same search were set against experiments, mostly for small molecules on silicon and metals, r²SCAN+rVV10's energy from the gas was off by 0.38 eV on average (70% of their mean size), and too low in 16. Against seven measured activation energies of eliminations from silanes, halodisilanes and germanes in the gas, r²SCAN+rVV10 with zero-point terms was off by 0.18 eV on average (8%), and missed our mark on the changes between like reactions (0.28 eV off, or about 100% of their mean size). On those molecules ωB97M-V (7%) and CCSD(T) (5%) met our marks. The highest step of one atom's removal didn't predict the measured activation energies of eight whole etches of Si and SiO₂, and missed our mark. Three of those, all by halogens or their atoms, had a stage for which no path to a stable product was found, and the other five were off by 0.8 eV on average (about 80%). These checks, and any counts of repeated searches, are from calculations in our DFT code, another code. The quickest 26 of 28 steps that were searched afresh in both codes had the same sort of outcome, though in one a search found only a part of the path. Their r²SCAN+rVV10 barriers and other energies differed by a mean 0.018 eV (under 2%), and by at most 0.05 eV but for two reaction energies (0.13 and 0.28 eV), whose searches probably found different products. The other 2 weren't compared. RPBE has no dispersion term, so can put a state that dispersion binds, as it does a large adsorbed molecule, far too high. The methods' agreement is therefore also counted without it."], "members": [{"member": "F₂", "note": "Its own record lists a doubt. A search for the etchant's first reaction there has a record of its own.", "r²SCAN+rVV10": -7.71, "HSE06-D3(BJ)": -7.42, "rev-vdW-DF2": -7.28, "RPBE": -6.74}, {"member": "HCl", "note": "Its own record lists a doubt.", "r²SCAN+rVV10": -0.93, "HSE06-D3(BJ)": -0.85, "rev-vdW-DF2": -0.84, "RPBE": -0.42}], "agreement": {"margin": 0.03, "all methods but RPBE": {"on_each_member's_sign": {"agree": 2, "disagree": 0}, "on_each_pair's_order": {"agree": 1, "disagree": 0}}, "all methods": {"on_each_member's_sign": {"agree": 2, "disagree": 0}, "on_each_pair's_order": {"agree": 1, "disagree": 0}}, "HSE06-D3(BJ) against r²SCAN+rVV10": {"on_each_member's_sign": {"agree": 2, "disagree": 0}, "on_each_pair's_order": {"agree": 1, "disagree": 0}, "mean_difference": 0.185, "mean_absolute_difference_as_percent_of_the_mean_size": 4.3, "mean_absolute_difference_in_changes_between_members_as_percent_of_their_mean_size": 3.1}, "rev-vdW-DF2 against r²SCAN+rVV10": {"on_each_member's_sign": {"agree": 2, "disagree": 0}, "on_each_pair's_order": {"agree": 1, "disagree": 0}, "mean_difference": 0.26, "mean_absolute_difference_as_percent_of_the_mean_size": 6.0, "mean_absolute_difference_in_changes_between_members_as_percent_of_their_mean_size": 5.0}, "RPBE against r²SCAN+rVV10": {"on_each_member's_sign": {"agree": 2, "disagree": 0}, "on_each_pair's_order": {"agree": 1, "disagree": 0}, "mean_difference": 0.74, "mean_absolute_difference_as_percent_of_the_mean_size": 17.1, "mean_absolute_difference_in_changes_between_members_as_percent_of_their_mean_size": 6.8}}}]}